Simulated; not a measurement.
{"formula": "Li3Co9O16", "space_group": "P1", "property": "relaxed structure and formation energy", "method": {"name": "r²SCAN+U (U = 2.3 eV on Co)", "program": "dft", "known_error": "On oxides and halides with a U in our tests, it missed measured formation enthalpies by 0.03 eV per atom and volumes by 1% on average. Its competing phases and elements may have used any of our builds. Put on one zero, their energies agreed within 0.13 meV per atom in nine of ten, but about one magnetic run in fifty ended in another state."}, "notes": ["A learned potential took the relaxation's first steps, and DFT finished it. No distortion of lower symmetry was looked for, except any that an order of spins or orbitals brings, so the crystal may be unstable against one.", "The hull is built from a list of measured and predicted phases of these elements, in the same method. Most of those were relaxed by a learned potential and then loosely by DFT, which in a few left the potential's cell as it was.", "The energies of the metals with a U, and of O₂, F₂ and Cl₂, each have a shift that is fitted to measured formation enthalpies.", "A label such as Li1 counts that element's sites, in the structure's order.", "The crystal's structure is within 0.1 Å of space group P2.", "The formation energy is relative to bcc Li, Co's fitted energy and O₂'s fitted energy.", "In our tests on oxides, the gap in r²SCAN with a U missed measured ones by 0.5 eV on average, and was about as often too wide as too narrow.", "r²SCAN+U can choose the wrong magnetic order, or give one to a crystal that really has none.", "With a U, an order of the d orbitals can distort a crystal far more than it really does."], "caution": "Some of these results are doubtful; see the notes after them.", "values": {"formation_energy_eV_per_atom": -1.364, "energy_above_hull_meV_per_atom": 18, "band_gap_eV": 0.93, "gap_is_direct": true, "least_direct_gap_eV": 0.93, "density_g_per_cm3": 5.23, "volume_Å3_per_atom": 9.16, "magnetic_order": "ferrimagnetic", "kind_of_order_is_decided_in_this_method": false, "net_moment_μB_per_formula_unit": 4.0, "dimensions_of_bonding": 3, "is_polar": true, "nearest_neighbours_Å": {"Co–O": 1.85, "Li–O": 1.9}, "neighbours": {"Li1, Li2 and Li3": "4 O at 1.90 to 1.95 Å [LiO₄ tetrahedron]", "Co1, Co2, Co3, Co4 and Co9": "6 O at 1.85 to 1.95 Å [CoO₆ octahedron, angles 81 to 98°]", "Co5 and Co6": "6 O at 1.86 to 1.91 Å [CoO₆ octahedron, angles 82 to 98°]", "Co7": "4 O (1 at 1.91, 1 at 1.92 and 2 at 1.93 Å) [CoO₄ tetrahedron]", "Co8": "6 O at 1.89 to 1.93 Å [CoO₆ octahedron, angles 82 to 99°]", "O1, O2, O3, O4, O5, O7, O8, O9, O11, O13, O14 and O15": "3 Co at 1.85 to 1.95 Å and 1 Li at 1.90 to 1.95 Å", "O6, O10, O12 and O16": "4 Co at 1.86 to 1.94 Å"}, "shortest_distances_of_other_pairs_Å": {"Co–Co": 2.77, "Li–Co": 3.28, "Li–Li": 3.45}, "lowest_mixture_of_other_formulas": [{"formula": "Co3O4", "space_group": "Fd-3m", "share_of_atoms": 0.5, "formation_energy_eV_per_atom": -1.309, "structure_is_from": "the Materials Project"}, {"formula": "LiCoO2", "space_group": "R-3m", "share_of_atoms": 0.429, "formation_energy_eV_per_atom": -1.699, "structure_is_from": "the Materials Project"}, {"formula": "O2", "share_of_atoms": 0.071}], "energy_above_that_mixture_meV_per_atom": 18}, "structure": {"cell": {"a": 5.653, "b": 5.677, "c": 7.994, "alpha": 90.03, "beta": 90.04, "gamma": 90.55}, "sites": [["Li", "1a", 0, 0, 0], ["Li", "1a", 0.0043, 0.5001, 0.2586], ["Li", "1a", 0.5006, 0.4999, 0.5098], ["Co", "1a", 0.0023, 0.2537, 0.6315], ["Co", "1a", 0.0024, 0.7464, 0.6316], ["Co", "1a", 0.247, 0.501, 0.881], ["Co", "1a", 0.2487, 0.0011, 0.3793], ["Co", "1a", 0.5011, 0.7497, 0.1313], ["Co", "1a", 0.5024, 0.2511, 0.1311], ["Co", "1a", 0.5044, 0.9993, 0.7552], ["Co", "1a", 0.7533, 0.999, 0.3794], ["Co", "1a", 0.7564, 0.4992, 0.8811], ["O", "1a", 0.0004, 0.2777, 0.8677], ["O", "1a", 0.003, 0.7222, 0.8678], ["O", "1a", 0.0064, 0.7799, 0.3922], ["O", "1a", 0.0086, 0.2203, 0.3919], ["O", "1a", 0.2264, 0.5019, 0.6465], ["O", "1a", 0.2272, 0.0016, 0.6156], ["O", "1a", 0.2803, 0.0018, 0.14], ["O", "1a", 0.2845, 0.5019, 0.1229], ["O", "1a", 0.4931, 0.7766, 0.3646], ["O", "1a", 0.4976, 0.2737, 0.8986], ["O", "1a", 0.5002, 0.2232, 0.3652], ["O", "1a", 0.5067, 0.7256, 0.899], ["O", "1a", 0.7196, 0.9984, 0.1399], ["O", "1a", 0.721, 0.4986, 0.1237], ["O", "1a", 0.7783, 0.4983, 0.6455], ["O", "1a", 0.7786, 0.9983, 0.6149]], "relaxed_in": "r²SCAN+U (U = 2.3 eV on Co)", "before_relaxation": {"source": "a guess, made by putting other elements into another crystal's structure, and relaxing or resizing it with learned potentials", "space_group": "P-4m2", "cell": {"a": 5.619, "c": 7.953}, "sites": [["Li", "1a", 0, 0, 0], ["Li", "2g", 0, 0.5, 0.2461], ["Co", "1c", 0.5, 0.5, 0.5], ["Co", "4j", 0.2466, 0, 0.3754], ["Co", "4k", 0.2501, 0.5, 0.8767], ["O", "4j", 0.2233, 0, 0.6118], ["O", "4j", 0.2786, 0, 0.139], ["O", "4k", 0.2265, 0.5, 0.6374], ["O", "4k", 0.2773, 0.5, 0.111]]}}, "notes_on_the_results": {"notes": ["The crystal's relaxation began in space group P-4m2 with 28 atoms in the primitive cell, and didn't keep that symmetry.", "Through its 4 O, each Li shares corners with 12 Co. Through its 4 to 6 O, each Co shares edges with 0 to 6 Co, and corners with 0 to 5 Li and 1 to 12 Co (Co–O–Co 118 to 122°).", "Another structure of this formula, one built by analogy with a form of Cu₃Co₉O₁₆, in space group P-4m2, lies 3 meV per atom below the crystal, which counts as a tie, and has nearly the same volume.", "The magnetic order is undecided, since the lowest states are too close to rank with confidence.", "The gap depends on the order: in r²SCAN+U and on the same k-points, another state, with opposed spins and no net moment, has a gap that is 0.06 eV narrower.", "Occupations of the d shells' natural orbitals, out of 1 for each spin, with U = 2.3 eV on Co: Co7, majority 0.99 × 4, 0.98 and minority 0.98, 0.97, 0.12, 0.11, 0.10; Co1, 0.99 × 2, 0.98, 0.34 × 2 in both spins; Co9, 0.99 × 3, 0.34 × 2 in both spins; Co2, 0.99 × 2, 0.98, 0.34 × 2 in both spins. Other sites are left out.", "The electrons with a U may settle in several states, and this is the lowest that a search found in this cell. The orbitals with a U have less symmetry than the starting structure, and the atoms were free to follow.", "The band gap is direct, at the zone-boundary point k = (0.5, −0.5, 0). Both edges of the gap belong to the majority spin. Here k is in the reciprocal axes of the conventional cell."]}, "run_times": {"relaxation_and_ground_state": ["The learned potential PET-OMat, first guess at the structure, which DFT may not use (28 atoms): 7 s on 4 vCPUs (AMD EPYC).", "r²SCAN+U single point, 10 runs (28 atoms): from 55 s (54 k-points, light settings) to 9.6 min (36 k-points, spin-polarised) on 4 vCPUs (Intel Xeon), summing to 44 min.", "r²SCAN+U single point, 53 runs (spin-polarised): from 7 s (28 atoms, 24 k-points, light settings) to 4.9 min (56 atoms, 80 k-points) on 16 vCPUs, summing to 68 min.", "r²SCAN+U search for the lowest filling of the orbitals, 4 runs (28 atoms, spin-polarised, light settings): from 7.2 min (12 k-points) to 60 min (8 k-points) on 4 vCPUs (Intel Xeon), summing to 2.6 h.", "r²SCAN+U relaxation, 10 runs: from 60 s (28 atoms, 72 k-points, spin-polarised, 7 steps) to 14 min (28 atoms, 140 k-points, spin-polarised, 15 steps) on 16 vCPUs, summing to 52 min.", "r²SCAN+U single point, 5 runs (28 atoms, spin-polarised): from 2.3 min (72 k-points, light settings) to 13 min (36 k-points) on 16 vCPUs (Intel Xeon), summing to 41 min.", "r²SCAN+U single point with band energies, 2 runs (28 atoms, 160 k-points, spin-polarised): 2.8 min (bands at 97 k-points) and 2.8 min (bands at 276 k-points) on 16 vCPUs (Intel Xeon).", "Together these used 58 vCPU-hours."]}}